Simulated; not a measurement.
{"property": "formation energy and charge levels of a defect in a 2D semiconductor or insulator", "host": "monolayer WS₂ (2H) under 2% biaxial compression", "formula": "WS2", "defect": "an interstitial of S inside the layer", "symbol": "S_i", "series": ["Interstitials in monolayer WS₂ under 2% biaxial compression, with what is put in changing", "S_i in monolayer WS₂, with the biaxial strain changing"], "method": "Plane-wave PAW DFT in our DFT code, on a free-standing monolayer that repeats only in its plane, with no symmetry and no vibrations. r²SCAN+rVV10 made 105 rough relaxations in a cell of 48 sites at one k-point, from different sites, remade bonds, random moves and net spins, and from the lowest neutral shapes among 120 relaxations in the learned potential PET-MAD and in another. r²SCAN+rVV10 relaxed the lowest few at each charge in the main cell of 108 sites at Γ, and HSE06, which has no dispersion here, relaxed the lowest few of those, and each charge's shape at the next. r²SCAN+rVV10 also tried HSE06's lowest. rev-vdW-DF2 relaxed only r²SCAN+rVV10's lowest, or failing that HSE06's. Each of these three functionals has its own lattice, which is strained and held. Forces were brought under 0.025 eV/Å. The charges from −2 to +2 were tried. The screened hybrid is a single point on HSE06's structure. It is r²SCAN with a share of exact exchange that follows the sheet's calculated screening, from 7% at short range to 100% at long range. Spin–orbit coupling is only in the values that name it, which are single points with any moment along the normal. Each listed charge's lowest state in the main cell was tested by our DFT code's search for lower electronic states. A charged cell is corrected to a lone defect by our own form of the dielectric-slab correction (after Komsa and others, Phys. Rev. X 4, 031044), with r²SCAN+rVV10's static polarisabilities and the far atoms' potentials.", "lab_check_and_known_error": "This kind missed its lab check for levels, sites and ionisation energies, and passed it for the type of doping. The levels were measured by tunnelling in Mo and W dichalcogenides on substrates, while these sheets are free, and are themselves uncertain by 0.1 to 0.35 eV. With spin–orbit shifts added, HSE06's one-electron levels missed 21 measured depths by 0.30 eV on average (14% of the gap, against a mark of 10%), mostly by being shallower, and ordered 87% of clearly different pairs rightly. Its charge transition levels missed 12 by 0.29 eV (15%), the screened hybrid's by 0.27 (14%), and both ordered only 55% rightly. HSE06 had the measured type of doping in 24 of 26 cases, and the site, shape or spin in 10 of 14, some of them measured on thicker crystals, and two hosts' ionisation energies missed by 3% on average. Before doubtful measurements were set aside those were 25 of 29, 10 of 15 and, for three hosts, 6%. No formation energy was checked against a measurement. In r²SCAN+rVV10, and mostly in Mo and W dichalcogenides, a cell about twice as large moved formation energies and levels by 0.02 eV on average (under 1% of the mean energy or gap), though a shallow carrier's can move by 0.2. In that functional VASP repeated 49 formation energies to 0.02 eV on average (0.7% of their mean size), and 99 levels to under 0.01 eV (0.3% of the gap). In 59 cases from across this kind, a search with three times the starts found an HSE06 state that was over 0.1 eV lower (4% of a typical gap) at 10 of 195 charges, by up to 0.85 eV, though at none in a Mo or W dichalcogenide.", "definitions": "A defect counts as named while its guests stay near their sites and no other atom leaves its own by most of a bond. Other defects of the same atoms, such as swaps, weren't searched in full. Charge transition levels are thermodynamic, between the lowest shapes and spins found at each charge, and include the weakly screened energy of charging a sheet in vacuum. Of the band gaps, only the screened hybrid's and G₀W₀'s have that energy too, so a level just beyond another method's edge (a negative depth) can be inside a free sheet's gap. The screened hybrid's depths can be a few tenths of an eV too large, as its gap is mostly wider than G₀W₀'s and lacks spin–orbit coupling. A substrate or a dielectric would narrow the gap, and make donors and acceptors shallower. A carrier spreads over the cell if its mean weight on the outer half of the atoms is over 60% of that on all. A charge that is only such a carrier isn't counted, and a method that doesn't hold a charge has no value for its levels. A defect that is positive at mid-gap acts as a donor, and one that is negative as an acceptor, while a neutral one may still be a deep trap. There two charges are given where a level lies within 0.1 eV, and a neutral defect's spread carrier counts as given up. The screening length is 2π times the in-plane polarisability. One-electron levels are Kohn–Sham eigenvalues above that method's valence band, aligned by the far atoms with no charge correction. They're among the ten bands on either side of the last filled one, less those that spread over the cell. Without spin or spin–orbit coupling each holds two electrons. HSE06's solid reservoirs have r²SCAN+rVV10's cells, which are scaled to its own minimum unless they hold layers, chains or molecules. In a limit that is rich in one of the host's elements, the monolayer sets the other's, and no further compound is considered. A method in which the monolayer is unstable against its elements has no such limits. Heights count from the bent sheet, and nearest atoms are in Å from the defect's middle, with z along the normal. Moments are Hirshfeld's. A small v is a vacancy.", "notes": ["In HSE06 and r²SCAN+rVV10 neutral S_i is metastable, since the same atoms are lower as another defect, which is described at the end. No barrier between them was calculated, and no other neutral value is of that form.", "S_i(-1) is counted, in r²SCAN+rVV10 and the runs that start from it, with a net spin of 1 μB.", "S_i(-1) has another spin within 0.05 eV in HSE06, so its spin is undecided.", "At the charge -1 the atoms ended as another defect than HSE06's, or didn't settle, in rev-vdW-DF2, so those values are left out.", "At the charge -2 the atoms ended in HSE06 as another defect than when neutral, or didn't settle, so the levels and the stable charges leave it out.", "In the screened hybrid the charge +2 is stable over less than 0.15 eV, which is within the method's error."], "host_values": {"lattice_constants_Å": {"HSE06": [3.096], "r²SCAN+rVV10": [3.107], "rev-vdW-DF2": [3.11]}, "bonds_in_HSE06_Å": {"W–S": [2.39]}, "band_gap_eV": {"HSE06": 2.55, "screened hybrid": 3.12, "r²SCAN+rVV10": 2.11, "rev-vdW-DF2": 1.87, "r²SCAN+rVV10 with spin–orbit coupling": 1.76}, "valence_band_from_the_vacuum_eV": {"HSE06": -6.03, "screened hybrid": -6.36, "r²SCAN+rVV10": -5.87, "rev-vdW-DF2": -5.84, "r²SCAN+rVV10 with spin–orbit coupling": -5.65}, "static_screening_length_in_r²SCAN+rVV10_Å": 36.9, "formation_energy_eV_per_formula_unit": {"HSE06": -2.7, "r²SCAN+rVV10": -2.5, "rev-vdW-DF2": -2.45}}, "formation_energy_when_neutral_eV": {"caution": "Some of these results are doubtful; see the notes after them.", "from α-S": {"HSE06": 8.28, "r²SCAN+rVV10": 8.05, "rev-vdW-DF2": 7.61}, "W-rich": {"HSE06": 9.63, "r²SCAN+rVV10": 9.3, "rev-vdW-DF2": 8.84}, "S-rich": {"HSE06": 8.28, "r²SCAN+rVV10": 8.05, "rev-vdW-DF2": 7.61}, "notes_on_the_results": {"caution": ["At the charge 0 the same atoms were 7.0 eV lower as another defect, in HSE06, which isn't counted."]}}, "energy_released_as_the_free_neutral_atom_joins_the_sheet_eV": {"HSE06": -5.45, "r²SCAN+rVV10": -4.98, "rev-vdW-DF2": -4.46}, "charge_with_the_Fermi_level_at_mid_gap": {"HSE06": "0", "screened hybrid": "0", "r²SCAN+rVV10": "0"}, "charges_stable_within_the_gap": {"HSE06": [1, 0, -1], "screened hybrid": [2, 1, 0, -1]}, "charge_transition_levels": [{"transition": "(+2/+1)", "caution": "Some of these results are doubtful; see the notes after them.", "from_the_vacuum_eV": {"HSE06": -6.26, "screened hybrid": -6.31, "r²SCAN+rVV10": -6.3, "rev-vdW-DF2": -6.34, "r²SCAN+rVV10 with spin–orbit coupling": -6.3}, "above_the_valence_band_eV": {"HSE06": -0.23, "screened hybrid": 0.05, "r²SCAN+rVV10": -0.44, "rev-vdW-DF2": -0.49, "r²SCAN+rVV10 with spin–orbit coupling": -0.65}, "below_the_conduction_band_eV": {"HSE06": 2.78, "screened hybrid": 3.07, "r²SCAN+rVV10": 2.54, "rev-vdW-DF2": 2.37, "r²SCAN+rVV10 with spin–orbit coupling": 2.41}, "notes_on_the_results": {"caution": ["At the charge +2 the same atoms were 3.3 eV lower as another defect, in r²SCAN+rVV10's rough search, which isn't counted. At the charge +1 the same atoms were 4.0 eV lower as another defect, in r²SCAN+rVV10's rough search, which isn't counted."]}}, {"transition": "(+1/0)", "caution": "Some of these results are doubtful; see the notes after them.", "from_the_vacuum_eV": {"HSE06": -5.5, "screened hybrid": -5.45, "r²SCAN+rVV10": -5.46, "rev-vdW-DF2": -5.63, "r²SCAN+rVV10 with spin–orbit coupling": -5.45}, "above_the_valence_band_eV": {"HSE06": 0.54, "screened hybrid": 0.91, "r²SCAN+rVV10": 0.41, "rev-vdW-DF2": 0.22, "r²SCAN+rVV10 with spin–orbit coupling": 0.2}, "below_the_conduction_band_eV": {"HSE06": 2.02, "screened hybrid": 2.22, "r²SCAN+rVV10": 1.7, "rev-vdW-DF2": 1.66, "r²SCAN+rVV10 with spin–orbit coupling": 1.56}, "notes_on_the_results": {"caution": ["At the charge +1 the same atoms were 4.0 eV lower as another defect, in r²SCAN+rVV10's rough search, which isn't counted. At the charge 0 the same atoms were 7.0 eV lower as another defect, in HSE06, which isn't counted."]}}, {"transition": "(0/-1)", "caution": "Some of these results are doubtful; see the notes after them.", "from_the_vacuum_eV": {"HSE06": -3.84, "screened hybrid": -3.99, "r²SCAN+rVV10": -3.98, "r²SCAN+rVV10 with spin–orbit coupling": -3.98}, "above_the_valence_band_eV": {"HSE06": 2.19, "screened hybrid": 2.37, "r²SCAN+rVV10": 1.88, "r²SCAN+rVV10 with spin–orbit coupling": 1.68}, "below_the_conduction_band_eV": {"HSE06": 0.36, "screened hybrid": 0.75, "r²SCAN+rVV10": 0.22, "r²SCAN+rVV10 with spin–orbit coupling": 0.09}, "notes_on_the_results": {"caution": ["At the charge -1, r²SCAN+rVV10 has another shape or spin than HSE06, and rev-vdW-DF2 starts from that. At the charge 0 the same atoms were 7.0 eV lower as another defect, in HSE06, which isn't counted. At the charge -1 the same atoms were 6.5 eV lower as another defect, in HSE06, which isn't counted."]}}], "agreement_of_the_methods": "HSE06, r²SCAN+rVV10 and rev-vdW-DF2 agree on the sign of the formation energy from the elements, and span 0.67 eV, or 8% of the largest. HSE06, screened hybrid and r²SCAN+rVV10 agree on its charge at mid-gap. From the vacuum, the 4 functionals' (+2/+1) levels span 0.08 eV, or 3% of HSE06's gap. From the vacuum, the 4 functionals' (+1/0) levels span 0.18 eV, or 7% of HSE06's gap. From the vacuum, the 3 functionals' (0/-1) levels span 0.15 eV, or 6% of HSE06's gap.", "states": [{"charge": 2, "method": "HSE06", "net_spin_μB": 0, "structure": "One S lies 0.13 Å from the sheet's middle plane, in a hollow, with 3 W at 2.15 Å and 6 S at 2.40 (×3) and 2.51 (×3) Å.", "Bader_charges_e": ["S -0.35"], "one_electron_levels_in_the_gap_eV": {"HSE06": ["1.51: empty, 88% on S, 12% on W", "2.14: empty, 53% on W, 47% on S", "2.20 (×2): empty, 51% on W, 49% on S", "2.33: empty, 52% on S, 48% on W"], "r²SCAN+rVV10 with spin–orbit coupling": ["0.78 (×2): empty", "1.45 (×4): empty", "1.49 (×2): empty", "1.63 (×2): empty"]}, "charge_correction_eV": 3.28, "nearest_atoms": ["S 0.00 0.00 -0.15", "W 1.86 -1.07 -0.03", "W 0.00 2.14 -0.03", "W -1.86 -1.07 -0.03", "S 1.64 0.95 -1.63", "S -1.64 0.95 -1.63", "S 0.00 -1.89 -1.63", "S 1.61 0.93 1.53", "S -1.61 0.93 1.53", "S 0.00 -1.86 1.53", "W 3.16 1.82 -0.02", "W 0.00 -3.64 -0.02", "W -3.16 1.82 -0.02"]}, {"charge": 1, "method": "HSE06", "net_spin_μB": 1, "structure": "One S lies 0.71 Å from the sheet's middle plane, in a hollow, with 3 W at 2.20 Å and 3 S at 2.32 Å. The sheet bends by 0.2 Å across the cell.", "largest_moments_μB": ["S 0.32", "S 0.14", "S 0.14", "S 0.14"], "Bader_charges_e": ["S -0.48"], "one_electron_levels_in_the_gap_eV": {"HSE06": ["0.35: up, filled, 77% on S, 23% on W", "2.29 (×3): up, empty, 53% on W, 47% on S", "1.70: down, empty, 78% on S, 22% on W", "2.32 (×3): down, empty, 52% on W, 48% on S"], "r²SCAN+rVV10 with spin–orbit coupling": ["0.25: filled", "1.10: empty", "1.58 (×4): empty", "1.62 (×2): empty"]}, "charge_correction_eV": 0.83, "nearest_atoms": ["S 0.00 0.00 -0.91", "W 1.82 -1.05 -0.29", "W 0.00 2.10 -0.29", "W -1.82 -1.05 -0.29", "S 1.82 1.05 -1.89", "S 0.00 -2.10 -1.89", "S -1.82 1.05 -1.89", "S 1.53 0.89 1.25", "S 0.00 -1.77 1.26", "S -1.54 0.89 1.25"]}, {"charge": 0, "method": "HSE06", "net_spin_μB": 0, "structure": "One S lies 1.16 Å from the sheet's middle plane, in a hollow, with 3 W at 2.28 Å and 3 S at 2.31 Å. The sheet bends by 0.3 Å across the cell.", "Bader_charges_e": ["S -0.55"], "one_electron_levels_in_the_gap_eV": {"HSE06": ["0.15 (×2): filled, 58% on S, 42% on W", "0.25: filled, 67% on S, 33% on W", "2.42: empty, 51% on W, 49% on S"], "r²SCAN+rVV10 with spin–orbit coupling": ["0.14 (×4): filled"]}, "nearest_atoms": ["S 0.00 0.00 -1.49", "W 1.78 -1.03 -0.51", "W 0.00 2.05 -0.51", "W -1.78 -1.03 -0.51", "S 1.95 1.13 -1.99", "S 0.00 -2.26 -1.99", "S -1.95 1.13 -1.99", "S 1.49 0.86 1.05", "S -1.49 0.86 1.05", "S 0.00 -1.72 1.05"], "next_states_found": [{"higher_by_eV": {"HSE06": 0.33}, "net_spin_μB": 4, "structure": "One S lies 1.26 Å from the sheet's middle plane, in a hollow, with 2 S at 2.22 Å and 3 W at 2.29 and 2.51 (×2) Å. Of the host's atoms, these have drawn apart: S–W from 2.39 to 3.42 Å (×2). The sheet bends by 0.3 Å across the cell."}]}, {"charge": -1, "method": "HSE06", "net_spin_μB": 3, "structure": "One S lies 0.97 Å from the sheet's middle plane, in a hollow, with 3 W at 2.27 and 2.35 (×2) Å and 2 S at 2.32 Å. Of the host's atoms, these have drawn apart: S–W from 2.39 to 3.48 Å and S–W from 2.39 to 3.49 Å. The sheet bends by 0.3 Å across the cell.", "largest_moments_μB": ["W 1.19", "S 0.29", "S 0.26", "S 0.26", "S 0.11", "W 0.05", "W 0.05"], "Bader_charges_e": ["S -0.51"], "one_electron_levels_in_the_gap_eV": {"HSE06": ["0.42: up, filled, 50% on S, 50% on W", "0.69: up, filled, 62% on S, 38% on W", "0.83: up, filled, 52% on W, 48% on S", "0.99: up, filled, 55% on S, 45% on W", "0.03: down, filled, 55% on W, 45% on S", "1.01: down, filled, 62% on S, 38% on W", "1.99: down, empty, 75% on S, 25% on W", "2.20: down, empty, 58% on W, 42% on S", "2.30: down, empty, 57% on W, 43% on S"], "r²SCAN+rVV10 with spin–orbit coupling": ["0.45: filled", "0.54: filled", "0.70: filled", "0.74: filled", "0.88: filled", "1.32: empty", "1.49: empty", "1.60: empty"]}, "charge_correction_eV": 0.82, "nearest_atoms": ["S 0.00 0.00 -1.12", "W -1.48 -0.85 0.37", "S -1.36 1.61 -2.09", "S 0.72 -1.99 -2.09", "W 2.08 -0.81 -0.38", "W 0.34 2.21 -0.38", "S 2.10 1.21 -1.93", "S 0.53 -1.58 1.41", "S -1.10 1.25 1.41", "S 1.86 1.08 1.17", "S -2.75 -1.58 -1.43", "W 0.40 -3.39 -0.11", "W -2.74 2.04 -0.11"], "next_states_found": [{"higher_by_eV": {"HSE06": 0.0}, "net_spin_μB": 1, "structure": "One S lies 0.97 Å from the sheet's middle plane, in a hollow, with 3 W at 2.25 and 2.35 (×2) Å and 2 S at 2.34 Å. Of the host's atoms, these have drawn apart: S–W from 2.39 to 3.51 Å (×2). The sheet bends by 0.3 Å across the cell."}]}], "lowest_neutral_shapes_of_the_search": [{"method": "r²SCAN+rVV10, roughly, in the small cell", "above_the_lowest_eV": 0.0, "net_spin_μB": 0, "structure": "One S lies 1.18 Å from the sheet's middle plane, in a hollow, with 3 S at 2.22, 2.35 and 2.39 Å and 3 W at 2.27, 2.32 and 2.35 Å. Of the host's atoms, these have drawn apart: S–W from 2.39 to 3.49 Å (×2)."}, {"method": "r²SCAN+rVV10, roughly, in the small cell", "above_the_lowest_eV": 0.37, "net_spin_μB": 0, "structure": "One S lies 1.13 Å from the sheet's middle plane, in a hollow, with 3 W at 2.27 and 2.29 (×2) Å and 3 S at 2.28 Å. The sheet bends by 0.2 Å across the cell."}, {"method": "r²SCAN+rVV10, roughly, in the small cell", "above_the_lowest_eV": 0.54, "net_spin_μB": 0, "structure": "One S lies 1.19 Å from the sheet's middle plane, in line with a site of W along the normal, with 1 W at 2.11 Å and 3 S at 2.12 and 2.14 (×2) Å. Of the host's atoms, these have drawn apart: S–W from 2.39 to 3.45 Å and S–W from 2.39 to 3.47 Å (×2)."}], "the_same_neutral_atoms_as_another_defect": {"lower_by_eV": {"HSE06": 6.95, "r²SCAN+rVV10": 6.83}, "method": "HSE06", "net_spin_μB": 0, "structure": "One S lies 1.89 Å beyond the sheet's outer plane of atoms, in line with a site of S along the normal, with 1 S at 1.93 Å."}, "run_times": ["r²SCAN+rVV10 single point in our DFT code (48 atoms): 15 s on 4 vCPUs (AMD EPYC).", "r²SCAN+rVV10 rough relaxations of the search, up to eight in turn, in our DFT code, 20 runs (49 atoms): 70 to 2,385 s each on 4 vCPUs (AMD EPYC, Intel Xeon).", "relaxations with a learned potential, and not DFT (49 atoms): 6 s on one shared H100.", "relaxations with the learned potential PET-MAD, and not DFT (49 atoms): 232 s on 16 vCPUs (AMD EPYC).", "r²SCAN+rVV10 single point in our DFT code, 7 runs (108 to 109 atoms): 27 to 72 s each on 16 vCPUs (AMD EPYC, Intel Xeon).", "r²SCAN+rVV10 relaxation in our DFT code, 10 runs (109 atoms): 45 to 432 s each on 16 vCPUs (AMD EPYC, Intel Xeon).", "HSE06 single point in our DFT code (108 atoms): 9 s on one H200.", "HSE06 relaxation in our DFT code, 19 runs (109 atoms): 10 to 48 s each on one H100.", "r²SCAN+rVV10 search for a lower electronic state in our DFT code, 6 runs (109 atoms): 98 to 222 s each on 16 vCPUs (AMD EPYC, Intel Xeon).", "HSE06 search for a lower electronic state in our DFT code, 6 runs (109 atoms): 29 to 47 s each on one H100.", "screened hybrid single point in our DFT code (108 atoms): 482 s on 16 vCPUs (AMD EPYC).", "screened hybrid single point with a search for a lower electronic state in our DFT code, 5 runs (109 atoms): 28 to 70 s each on one H100.", "rev-vdW-DF2 single point in our DFT code (108 atoms): 51 s on 16 vCPUs (AMD EPYC 9755).", "rev-vdW-DF2 relaxation with a search for a lower electronic state in our DFT code, 5 runs (109 atoms): 40 to 428 s each on 16 vCPUs (AMD EPYC, Intel Xeon).", "r²SCAN+rVV10 spin–orbit single point in our DFT code (108 atoms): 10 s on one H100.", "r²SCAN+rVV10 spin–orbit single point with a search for a lower electronic state in our DFT code, 5 runs (109 atoms): 14 to 33 s each on one H100."]}